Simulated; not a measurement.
{"formula": "SrP2", "space_group": "P2_1/c", "property": "phonon spectrum", "method": {"name": "harmonic phonons by finite displacements in r²SCAN", "program": "The DFT code for the forces and phonopy 4.13 for the interpolation, with our own scripts for the force constants and sums", "known_error": "In our tests of r²SCAN on insulators without moments, the highest optical frequency at Γ, without any longitudinal shift, was typically 1.3% from the measured one (91 crystals) and the entropy at 298 K 1.2% (62), with nine in ten within about 6 and 4%, but one soft polar mode was 30% too low."}, "notes": ["The force constants are from frozen waves at 8 distinct wavevectors, on a superlattice that is at least 12 Å across.", "The LO–TO splitting is from Born charges and ε∞ found by perturbation theory with r²SCAN.", "The sums over the modes are given whether or not the crystal survives to each temperature, and leave out anharmonicity and thermal expansion.", "An instability between the calculated wavevectors could be missed, as could a weak one to a uniform strain.", "The Debye temperature is that of a Debye spectrum with the same mean frequency, and can lie far from the usual one, which rests on the sound waves.", "The dispersion's lines are in the reciprocal axes of the conventional cell, and run from Γ up to the wave that doubles the primitive cell. A point with * is interpolated, which is least sure for the lowest branches, and can make a real mode imaginary. At ζ = 0 the longitudinal modes have their shift for that direction.", "Wavevectors q are in the reciprocal axes of the conventional cell."], "values": {"has_imaginary_modes": false, "highest_frequency_cm-1": 429, "optical_frequencies_at_gamma_cm-1": [52, 54, 65, 68, 75, 76, 77, 82, 82, 91, 95, 96, 100, 108, 114, 116, 128, 131, 131, 148, 153, 154, 159, 162, 162, 164, 172, 180, 182, 191, 191, 220, 222, 222, 224, 249, 253, 259, 259, 387, 389, 390, 392, 407, 408, 417, 419, 423, 425, 428, 428], "frequencies_at_zone_boundary_cm-1": {"q = (0, 1/2, 0)": [35, 35, 40, 40, 54, 54, 68, 68, 79, 79, 88, 88, 91, 91, 96, 96, 107, 107, 121, 121, 136, 136, 151, 151, 160, 160, 167, 167, 174, 174, 182, 182, 191, 191, 221, 221, 225, 225, 250, 250, 260, 260, 389, 389, 391, 391, 408, 408, 419, 419, 424, 424, 428, 428], "q = (0, 1/2, 1/2)": [45, 45, 70, 70, 71, 71, 77, 77, 82, 82, 91, 91, 100, 100, 107, 107, 114, 114, 117, 117, 133, 133, 148, 148, 157, 157, 172, 172, 174, 174, 180, 180, 190, 190, 219, 219, 222, 222, 256, 256, 256, 256, 388, 388, 389, 389, 416, 416, 416, 416, 425, 425, 425, 425], "q = (0, 0, 1/2)": [47, 47, 63, 63, 68, 68, 78, 78, 87, 87, 89, 89, 96, 96, 108, 108, 116, 116, 121, 121, 130, 130, 150, 150, 156, 156, 171, 171, 176, 176, 181, 181, 188, 188, 218, 218, 222, 222, 255, 255, 257, 257, 388, 388, 389, 389, 415, 415, 417, 417, 424, 424, 426, 426], "q = (1/2, 0, 1/2)": [52, 52, 65, 65, 68, 68, 77, 77, 82, 82, 85, 85, 103, 103, 106, 106, 110, 110, 120, 120, 125, 125, 155, 155, 164, 164, 168, 168, 170, 170, 177, 177, 181, 181, 222, 222, 228, 228, 251, 251, 258, 258, 389, 389, 390, 390, 414, 414, 415, 415, 423, 423, 427, 427], "q = (1/2, 0, 0)": [53, 63, 65, 72, 75, 81, 84, 87, 88, 91, 94, 96, 99, 106, 107, 107, 112, 113, 121, 124, 144, 145, 146, 155, 157, 159, 171, 172, 175, 178, 178, 179, 186, 187, 212, 214, 221, 224, 247, 256, 261, 263, 386, 389, 389, 393, 407, 410, 417, 419, 423, 424, 426, 429], "q = (1/2, 1/2, 1/2)": [54, 54, 62, 62, 67, 67, 78, 78, 80, 80, 83, 83, 103, 103, 106, 106, 112, 112, 117, 117, 132, 132, 157, 157, 164, 164, 164, 164, 172, 172, 177, 177, 182, 182, 223, 223, 227, 227, 253, 253, 257, 257, 389, 389, 390, 390, 414, 414, 415, 415, 425, 425, 425, 425], "q = (1/2, 1/2, 0)": [57, 57, 68, 68, 78, 78, 81, 81, 89, 89, 92, 92, 107, 107, 109, 109, 114, 114, 125, 125, 139, 139, 157, 157, 162, 162, 165, 165, 176, 176, 181, 181, 183, 183, 213, 213, 223, 223, 252, 252, 262, 262, 387, 387, 391, 391, 408, 408, 418, 418, 424, 424, 428, 428]}, "dispersion_cm-1": {"(ζ, 0, 0)": {"ζ = 0": [0, 0, 0, 52, 54, 65, 68, 75, 76, 77, 82, 82, 91, 95, 96, 100, 108, 114, 116, 128, 131, 132, 148, 153, 154, 159, 161, 162, 172, 176, 182, 191, 191, 220, 221, 222, 223, 224, 249, 253, 259, 260, 387, 389, 390, 392, 407, 408, 417, 419, 423, 425, 428, 428], "ζ = 1/4*": [42, 47, 58, 63, 66, 70, 76, 80, 83, 86, 89, 95, 100, 100, 101, 106, 107, 115, 118, 120, 127, 133, 149, 151, 157, 160, 164, 168, 173, 175, 185, 185, 189, 210, 216, 218, 222, 224, 248, 254, 261, 262, 386, 389, 390, 393, 407, 409, 417, 419, 423, 425, 427, 429], "ζ = 1/2": [53, 63, 65, 72, 75, 81, 84, 87, 88, 91, 94, 96, 99, 106, 107, 107, 112, 113, 121, 124, 144, 145, 146, 155, 157, 159, 171, 172, 175, 178, 178, 179, 186, 187, 212, 214, 221, 224, 247, 256, 261, 263, 386, 389, 389, 393, 407, 410, 417, 419, 423, 424, 426, 429]}, "(0, ζ, 0)": {"ζ = 0": [0, 0, 0, 52, 54, 66, 68, 76, 77, 78, 82, 82, 91, 95, 97, 100, 109, 114, 116, 128, 131, 144, 148, 154, 156, 159, 161, 164, 172, 180, 182, 182, 191, 191, 220, 222, 222, 226, 249, 253, 259, 259, 388, 389, 390, 392, 407, 408, 419, 419, 423, 425, 428, 428], "ζ = 1/4*": [19, 21, 30, 48, 56, 57, 68, 75, 78, 81, 83, 86, 90, 93, 97, 97, 107, 112, 118, 125, 133, 141, 149, 154, 157, 161, 162, 167, 171, 180, 180, 183, 191, 191, 220, 221, 223, 226, 249, 252, 259, 260, 389, 389, 390, 392, 407, 408, 419, 419, 423, 424, 428, 428], "ζ = 1/2": [35, 35, 40, 40, 54, 54, 68, 68, 79, 79, 88, 88, 91, 91, 96, 96, 107, 107, 121, 121, 136, 136, 151, 151, 160, 160, 167, 167, 174, 174, 182, 182, 191, 191, 221, 221, 225, 225, 250, 250, 260, 260, 389, 389, 391, 391, 408, 408, 419, 419, 424, 424, 428, 428]}, "(0, 0, ζ)": {"ζ = 0": [0, 0, 0, 52, 55, 65, 68, 75, 76, 77, 82, 85, 91, 95, 96, 100, 108, 115, 116, 128, 131, 136, 148, 153, 154, 159, 161, 162, 167, 178, 182, 191, 191, 205, 220, 222, 222, 223, 249, 253, 259, 260, 387, 389, 390, 392, 407, 408, 417, 419, 423, 425, 428, 428], "ζ = 1/4*": [32, 36, 51, 59, 59, 68, 76, 77, 78, 80, 87, 90, 94, 94, 99, 107, 109, 110, 120, 120, 134, 134, 151, 151, 152, 163, 165, 169, 170, 178, 179, 188, 191, 197, 217, 221, 221, 225, 249, 254, 259, 260, 387, 389, 389, 391, 409, 411, 419, 420, 422, 423, 427, 428], "ζ = 1/2": [47, 47, 63, 63, 68, 68, 78, 78, 87, 87, 89, 89, 96, 96, 108, 108, 116, 116, 121, 121, 130, 130, 150, 150, 156, 156, 171, 171, 176, 176, 181, 181, 188, 188, 218, 218, 222, 222, 255, 255, 257, 257, 388, 388, 389, 389, 415, 415, 417, 417, 424, 424, 426, 426]}}, "density_of_states": {"bin_width_cm-1": 25, "percent_of_modes": [0, 2, 9, 13, 12, 5, 13, 8, 7, 2, 7, 0, 0, 0, 0, 7, 11, 4]}, "mean_frequency_cm-1": 201, "mean_frequency_by_element_cm-1": {"Sr": 103, "P": 250}, "debye_temperature_of_the_mean_frequency_K": 386, "widest_gap_cm-1": 123, "branch_groups": [{"branches": 38, "range_cm-1": [0, 228], "kinetic_energy_percent": {"P": 53, "Sr": 47}}, {"branches": 4, "range_cm-1": [247, 263], "kinetic_energy_percent": {"P": 96}}, {"branches": 4, "range_cm-1": [386, 393], "kinetic_energy_percent": {"P": 100}}, {"branches": 8, "range_cm-1": [407, 429], "kinetic_energy_percent": {"P": 100}}], "zero_point_energy_meV_per_atom": 37.4, "vibrational_free_energy_meV_per_atom": {"50 K": 37, "100 K": 33, "200 K": 15, "298 K": -14, "600 K": -142, "1000 K": -371}, "vibrational_entropy_J_per_K_mol_atoms": {"50 K": 3.7, "100 K": 11.2, "200 K": 23.3, "298 K": 31.9, "600 K": 48.4, "1000 K": 61.0}, "isochoric_heat_capacity_J_per_K_mol_atoms": {"50 K": 7.2, "100 K": 14.3, "200 K": 20.4, "298 K": 22.6, "600 K": 24.3, "1000 K": 24.7}, "isochoric_specific_heat_at_298_K_J_per_g_K": 0.453, "mean_on_site_force_constant_N_per_m": {"Sr": 64, "P": 142}, "rms_displacement_along_one_axis_at_298_K_Å": {"Sr": 0.113, "P": 0.108}, "rms_displacement_along_one_axis_at_0_K_Å": {"Sr": 0.047, "P": 0.055}, "rms_displacement_by_axis_at_298_K_Å": {"Sr": {"a": 0.107, "b": 0.117, "c": 0.116}, "P": {"a": 0.106, "b": 0.113, "c": 0.101}}}, "structure": {"cell": {"a": 6.152, "b": 11.947, "c": 7.499, "beta": 126.8}, "sites": [["Sr", "2a", 0, 0, 0], ["Sr", "4e", 0.2907, 0.1667, 0.6869], ["P", "4e", 0.1609, 0.6932, 0.3326], ["P", "4e", 0.2912, 0.6319, 0.9345], ["P", "4e", 0.4309, 0.6017, 0.2831]], "relaxed_in": "r²SCAN", "starting_structure": "a calculated one from the Materials Project"}, "ground_state": {"method": "r²SCAN", "program": "dft", "energy_above_hull_meV_per_atom": 0, "magnetic_order": "none"}, "notes_on_the_results": {"notes": ["The optical frequencies at Γ are without the shift of the longitudinal modes, which takes none above the highest.", "The zone's boundary is listed only where a wave doubles the cell. The softest mode there has 61% of its kinetic energy on Sr and 39% on P. Sr moves furthest.", "The remaining notes are on the crystal's structure and ground state.", "At its size, the gap in r²SCAN is typically 20 to 40% too narrow, by our tests, and can be under half the real one."]}, "run_times": {"this_property": ["r²SCAN single point (18 atoms, 64 k-points): 28 s on 4 vCPUs (AMD EPYC).", "r²SCAN single point, 131 runs: from 9 s (18 atoms, 64 k-points) to 56 s (36 atoms, 32 k-points) on 16 vCPUs, summing to 57 min.", "r²SCAN DFPT permittivity and Born charges with their ground state (18 atoms, 60 k-points, further k-points of its own for the field's response): 93 s on 16 vCPUs (AMD EPYC).", "phonopy, phonon spectrum and thermal properties from given force constants (18 atoms): 5 s on 4 vCPUs (AMD EPYC).", "phonopy, phonon density of states from given force constants (18 atoms): 2 s on 4 vCPUs (AMD EPYC).", "phonopy, phonon dispersion from given force constants (18 atoms): 2 s on 4 vCPUs (AMD EPYC).", "Together these used 16 vCPU-hours."]}}